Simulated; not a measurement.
{"formula": "Ba2LuAlSe5", "space_group": "P-1", "property": "relaxed structure and formation energy", "method": {"name": "r²SCAN+rVV10", "program": "dft"}, "notes": ["A learned potential took the relaxation's first steps, and DFT finished it. No distortion of lower symmetry was looked for, except any that an order of spins or orbitals brings, so the crystal may be unstable against one.", "The hull is built from a list of measured and predicted phases of these elements, in the same method. Most of those were relaxed by a learned potential and then loosely by DFT, which in a few left the potential's cell as it was.", "A label such as Ba1 counts that element's sites, in the structure's order.", "The formation energy is relative to bcc Ba, hcp Lu (ferromagnetic in r²SCAN+rVV10, unlike the real metal; the moments lower that metal by about 25 meV per Lu atom), fcc Al and trigonal Se.", "Our list of phases has no other structure of this formula, so none was compared.", "The gap in r²SCAN+rVV10 is typically 20 to 30% too narrow, by our tests."], "values": {"formation_energy_eV_per_atom": -2.008, "energy_above_hull_meV_per_atom": 0, "cohesive_energy_eV_per_atom": 4.93, "band_gap_eV": 2.05, "gap_is_direct": false, "least_direct_gap_eV": 2.34, "density_g_per_cm3": 5.61, "volume_Å3_per_atom": 28.68, "magnetic_order": "none", "dimensions_of_bonding": 3, "is_polar": false, "nearest_neighbours_Å": {"Al–Se": 2.34, "Lu–Se": 2.74, "Ba–Se": 3.21}, "neighbours": {"Ba1 and Ba2": "8 Se at 3.21 to 3.73 Å [more Se from 4.33 Å]", "Lu": "6 Se at 2.74 to 3.00 Å [LuSe₆ octahedron, angles 78 to 97°]", "Al": "4 Se at 2.34 to 2.43 Å [AlSe₄ tetrahedron, angles 104 to 116°]", "Se1": "1 Al at 2.34 Å and 4 Ba (1 at 3.21, 1 at 3.24 and 2 at 3.27 Å)", "Se2": "2 Lu at 2.74 and 2.76 Å (91° apart) and 3 Ba (1 at 3.29, 1 at 3.36 and 1 at 3.52 Å)", "Se3": "1 Al at 2.43 Å, 2 Lu at 2.97 and 3.00 Å and 3 Ba (1 at 3.39 and 2 at 3.49 Å)", "Se4": "1 Al at 2.38 Å, 1 Lu at 2.80 Å and 3 Ba (1 at 3.31, 1 at 3.32 and 1 at 3.73 Å)", "Se5": "1 Al at 2.37 Å, 1 Lu at 2.81 Å and 3 Ba (1 at 3.30, 1 at 3.32 and 1 at 3.62 Å)"}, "shortest_distances_of_other_pairs_Å": {"Lu–Al": 3.55, "Ba–Al": 3.8, "Lu–Lu": 3.94}, "lowest_mixture_of_other_formulas": [{"formula": "Ba5Al2Se8", "space_group": "Cmce", "share_of_atoms": 0.417, "formation_energy_eV_per_atom": -2.004, "structure_is_by_analogy": true}, {"formula": "BaLu2Se4", "space_group": "Pnma", "share_of_atoms": 0.389, "formation_energy_eV_per_atom": -2.249, "structure_is_from": "the Materials Project"}, {"formula": "BaAl2Se4", "space_group": "Cccm", "share_of_atoms": 0.194, "formation_energy_eV_per_atom": -1.517, "structure_is_from": "the Materials Project"}], "energy_above_that_mixture_meV_per_atom": -4}, "structure": {"cell": {"a": 7.281, "b": 8.588, "c": 9.368, "alpha": 103.38, "beta": 103.03, "gamma": 107.27}, "sites": [["Ba", "2i", 0.1297, 0.4751, 0.2858], ["Ba", "2i", 0.1598, 0.9899, 0.2932], ["Lu", "2i", 0.4983, 0.2285, 0.9987], ["Al", "2i", 0.3061, 0.3727, 0.692], ["Se", "2i", -0.0064, 0.2435, 0.4954], ["Se", "2i", 0.2095, 0.9132, 0.9457], ["Se", "2i", 0.2168, 0.4095, 0.9293], ["Se", "2i", 0.4826, 0.6538, 0.6913], ["Se", "2i", 0.4886, 0.1848, 0.69]], "relaxed_in": "r²SCAN+rVV10", "before_relaxation": {"source": "a guess, made by putting other elements into another crystal's structure, and relaxing or resizing it with learned potentials", "space_group": "P-1", "cell": {"a": 7.342, "b": 8.616, "c": 9.436, "alpha": 103.35, "beta": 102.6, "gamma": 107.25}, "sites": [["Ba", "2i", 0.1265, 0.4726, 0.2821], ["Ba", "2i", 0.1613, 0.9895, 0.2933], ["Lu", "2i", 0.4984, 0.2288, 0.9985], ["Al", "2i", 0.3097, 0.3741, 0.6923], ["Se", "2i", 0.0007, 0.2472, 0.4988], ["Se", "2i", 0.2115, 0.914, 0.9473], ["Se", "2i", 0.2194, 0.4095, 0.9285], ["Se", "2i", 0.486, 0.6549, 0.6937], ["Se", "2i", 0.4917, 0.1873, 0.6912]]}}, "notes_on_the_results": {"notes": ["Through its 8 Se, Ba1 shares faces with 2 Ba, edges with 5 Ba, 3 Lu and 3 Al, and corners with 2 Ba, 3 Lu and 1 Al. Through its 8 Se, Ba2 shares faces with 2 Ba, edges with 5 Ba, 3 Lu and 2 Al, and corners with 2 Ba, 3 Lu and 2 Al. Through its 6 Se, Lu shares edges with 6 Ba, 2 Lu and 2 Al, and corners with 6 Ba. Through its 4 Se, Al shares edges with 5 Ba and 2 Lu, and corners with 3 Ba.", "The relaxed crystal is itself among the listed phases, one built by analogy with a form of Ba₂DyGaSe₅.", "No moments survive from a start with parallel spins.", "The band gap is indirect, from Γ to the zone-boundary point k = (0.5, 0, −0.5). The least direct gap lies at a point near k = (−0.47, 0.02, 0.39). Here k is in the reciprocal axes of the conventional cell."], "on_the_method": {"known_error": "On compounds with a large volume per atom in our tests, it missed measured formation enthalpies by 0.06 eV per atom and volumes by 1.7% on average. Its competing phases and elements may have used any of our builds. Put on one zero, their energies agreed within 0.13 meV per atom in nine of ten, but about one magnetic run in fifty ended in another state."}}, "run_times": {"relaxation_and_ground_state": ["The learned potential PET-MAD, first guess at the structure, which DFT may not use (18 atoms): 12 s on 4 vCPUs (AMD EPYC).", "r²SCAN+rVV10 single point, 2 runs (18 atoms): 16 s (18 k-points, spin-polarised) and 23 s (80 k-points) on 16 vCPUs (Intel Xeon).", "r²SCAN+rVV10 relaxation (18 atoms, 18 k-points, 5 steps): 17 s on 16 vCPUs (Intel Xeon).", "r²SCAN+rVV10 single point with band energies, 3 runs (18 atoms, 24 k-points): from 10 s (bands at 14 k-points) to 37 s (bands at 93 k-points) on 16 vCPUs (Intel Xeon), summing to 73 s.", "Together these used 35 vCPU-minutes."]}}